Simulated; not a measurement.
{"formula": "Na5CoO2Te", "space_group": "P4/mmm", "property": "electric field gradients and quadrupole couplings", "method": {"name": "r²SCAN", "program": "dft", "known_error": "In our tests on 74 crystals, none a known magnet or with a U, 83 quadrupole couplings lay typically 10% from the measured ones, but small ones can be far off, and in four salts with nearly degenerate d orbitals Fe's Mössbauer splittings were mostly 1.6 to 3 times too large."}, "notes": ["The gradients are for atoms at rest. Vzz is the tensor's principal value of largest size. A coupling is the size of eQVzz/h, for the isotope's tabulated quadrupole moment Q (Stone, IAEA, INDC(NDS)-0833, 2021). A site's number counts its element's sites in the structure's order.", "Spin–orbit coupling is left out, which can move the gradients at and beside Te. In our tests it moved some heavy elements' by next to nothing, and Bi's in Bi₂Se₃ by over half.", "The gradients are those of the magnetic state, whose order, uneven filling of the orbitals or slight distortion can give a site a gradient or an asymmetry that the structure's symmetry forbids. Where it makes a site's atoms differ, the largest is given. An NQR line leaves out the hyperfine field of that order, which would split it.", "The remaining notes are on the crystal's structure and ground state.", "r²SCAN can choose the wrong magnetic order, or give one to a crystal that really has none."], "caution": "The crystal's structure or ground state is in some doubt; see the notes after the results.", "values": {"sites": {"Na1": {"Vzz_1e21_V_per_m2": -1.94, "asymmetry": 0.0, "Vzz_axis": "along c (towards a neighbouring O)", "isotope": "23Na", "quadrupole_coupling_size_MHz": 4.88, "highest_NQR_line_MHz": 2.44}, "Na2": {"Vzz_1e21_V_per_m2": -2.13, "asymmetry": 0.15, "Vzz_axis": "at right angles to c (towards a neighbouring O)", "isotope": "23Na", "quadrupole_coupling_size_MHz": 5.36, "highest_NQR_line_MHz": 2.69}, "Co": {"Vzz_1e21_V_per_m2": 6.07, "asymmetry": 0.0, "isotope": "59Co", "quadrupole_coupling_size_MHz": 61.7, "highest_NQR_line_MHz": 13.2}, "O": {"Vzz_1e21_V_per_m2": 0.149, "asymmetry": 0.0, "isotope": "17O", "quadrupole_coupling_size_MHz": 0.092, "highest_NQR_line_MHz": 0.028}, "Te": {"Vzz_1e21_V_per_m2": 5.79, "asymmetry": 0.0}}}, "structure": {"cell": {"a": 4.746, "c": 8.155}, "sites": [["Na", "1a", 0, 0, 0], ["Na", "4i", 0, 0.5, 0.2663], ["Co", "1b", 0, 0, 0.5], ["O", "2g", 0, 0, 0.2871], ["Te", "1c", 0.5, 0.5, 0]], "relaxed_in": "r²SCAN", "starting_structure": "a calculated one from the Alexandria database"}, "ground_state": {"method": "r²SCAN", "program": "dft", "energy_above_hull_meV_per_atom": 0, "magnetic_order": "antiferromagnetic"}, "notes_on_the_results": {"notes": ["The remaining notes are on the crystal's structure and ground state.", "Without a U, the gap in r²SCAN of a compound with moments on an open d shell can be several times too narrow."]}, "run_times": {"this_property": ["r²SCAN single point with electric field gradients (18 atoms, 128 k-points, spin-polarised): 20 s on 16 vCPUs (Intel Xeon)."]}}